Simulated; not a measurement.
{"formula": "Rb2Pu3TiO12", "space_group": "R-3m", "property": "band gap", "method": {"name": "HSE06, without phonons or spin–orbit coupling", "program": "dft", "known_error": "We have no test on such magnets, and in our tests on four magnetic dioxides of actinides HSE06 missed the measured gap by 0.3 eV on average."}, "notes": ["Whether the gap is direct is judged in the zone of the magnetic cell, which is twice as large as the crystal's primitive cell and folds its bands.", "HSE06 with spin–orbit coupling isn't set up here for magnets.", "Spin–orbit coupling, which is left out, splits a partly filled f shell, and may change this gap markedly.", "The remaining notes are on the crystal's structure and ground state.", "A partly filled 5f shell has several states in r²SCAN, and a calculation can end in one that is up to 0.1 eV per atom above the lowest, with another gap and another ranking of the magnetic orders.", "r²SCAN puts the filled 5f levels of plutonium too high and the empty ones too low, so the real gap may be much wider than r²SCAN's, as it was by 1.5 to 2 eV in our tests of three dioxides.", "The ground state's band edges weren't searched for again with spin–orbit coupling, so its gap with that may be too wide. The ground state's two gaps alone don't show whether spin–orbit coupling has inverted the bands.", "r²SCAN can choose the wrong magnetic order, or give one to a crystal that really has none."], "caution": "The crystal's structure or ground state is in some doubt; see the notes after the results.", "structure": {"cell": {"a": 7.74, "c": 17.66}, "sites": [["Rb", "6c", 0, 0, 0.3662], ["Pu", "9d", 0.5, 0, 0.5], ["Ti", "3a", 0, 0, 0], ["O", "18h", 0.1204, 0.8796, 0.9387], ["O", "18h", 0.1283, 0.8717, 0.1982]], "relaxed_in": "r²SCAN", "starting_structure": "a calculated one from the Alexandria database"}, "values": {"band_gap_eV": 2.25, "gap_type": "indirect, but nearly direct", "least_direct_gap_eV": 2.27, "band_gap_with_spin_orbit_eV": null}, "ground_state": {"method": "r²SCAN", "program": "dft", "energy_above_hull_meV_per_atom": 114, "band_gap_eV": 0.52, "band_gap_with_spin_orbit_eV": 0.25, "magnetic_order": "antiferromagnetic", "kind_of_order_is_decided_in_this_method": false}, "notes_on_the_results": {"notes": ["The remaining notes are on the crystal's structure and ground state.", "The ground state's moments on plutonium are the spins alone, without the orbital moments that spin–orbit coupling brings. The real moments on plutonium, and their order, may be quite different, or they may vanish.", "The magnetic order is undecided, since the lowest states are too close to rank with confidence.", "The gap depends on the order: in r²SCAN and on the same k-points, another state, with a net moment of 6.0 μB per formula unit, has a gap that is 0.09 eV narrower."]}, "run_times": {"this_property": ["HSE06 single point with band energies, 2 runs (36 atoms, 16 k-points, bands at 4 k-points, spin-polarised): 3.9 to 5.6 min each on 32 vCPUs (AMD EPYC).", "PBEsol+U single point, 2 runs (36 atoms, 4 k-points, spin-polarised): 24 to 32 s each on 4 vCPUs (Intel Xeon).", "PBEsol+U search for the lowest filling of the orbitals (36 atoms, 4 k-points, spin-polarised, light settings): 1.7 min on 4 vCPUs (Intel Xeon).", "Together these used 5.2 vCPU-hours."]}}